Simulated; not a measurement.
{"series": "Al(N(CH3)2)2* + Ti(CH3)Cl3* → Al(N(CH3)2)2Cl* + Ti(CH3)Cl2*, on the clean faces of conductors", "what_changes": "the face", "about": "These values are gathered from the members' own records, and the series may have further members that aren't given here. A pair of members is compared in the methods that have both. The methods disagree on it if two put it in opposite orders, each by more than any stated margin, and it's otherwise too close to tell if one is within that margin. Signs are counted likewise. A percentage is null where the mean size is within the margin. Agreement between methods doesn't show that they're right.", "quantities": [{"quantity": "the reaction's energy, in eV", "methods_and_checks": ["Plane-wave PAW DFT. rev-vdW-DF2 made the structures and vibrations, from starts that learned potentials proposed, and r²SCAN+rVV10, optB88-vdW and RPBE are single points on those structures. optB88-vdW is close kin to rev-vdW-DF2, so their agreement shows little, and RPBE has no dispersion, so it binds large fragments too weakly. A star marks what is adsorbed. Each fragment is alone in its cell on a clean face, where a film that grows is crowded and rough. Energies are electronic, with no zero-point energy unless they say so. Against 9 binding energies of H, O and small molecules on Ru, Rh and Ir, derived from measurements, the mean absolute error was 0.33 eV (29% of the mean size) in rev-vdW-DF2, 0.49 (43%) in r²SCAN+rVV10, 0.33 (29%) in optB88-vdW and 0.29 (25%) in RPBE. In rev-vdW-DF2, all of them were too strong. RPBE's error is mostly that of NH₃ and two alkanes, which it binds too weakly or not at all. In rev-vdW-DF2, 7 differences between them of over 0.2 eV (0.61 on average) were 25% off, and 100% had the right sign. So rev-vdW-DF2 missed our pass mark (0.2 eV and 25%, with differences under 50% off and 85% right in sign). Trends between faces are barely tested. No measured case had a halogen, a precursor or a large ligand, or was on Mo or a compound. In all 26 whole reactions that were checked against tabulated enthalpies (of metal halides, carbonyls and RuO₄), all four methods put the way from the gaseous precursor to the film too far uphill, by a mean 1.6 to 1.9 eV a molecule (47% to 57% of the mean size). Their spread doesn't show this error, and how it's shared among the steps is unknown."], "members": [{"member": "Al₃Ti(110)", "note": "Ti(CH3)Cl2* has a moment in r²SCAN+rVV10 that differs from rev-vdW-DF2's by over 2 μB, so that energy may include the slab's own magnetism.", "rev-vdW-DF2": 0.07, "r²SCAN+rVV10": -0.08, "optB88-vdW": 0.02, "RPBE": 0.08}, {"member": "γ-TiAl(110)", "note": "Ti(CH3)Cl2* has a moment, but r²SCAN+rVV10 would make the whole slab a magnet. So that method ran without spin, and its energy includes rev-vdW-DF2's change with spin, of -0.01 eV. Ti(CH3)Cl2* has a moment in RPBE that differs from rev-vdW-DF2's by over 2 μB, so that energy may include the slab's own magnetism.", "rev-vdW-DF2": 0.15, "r²SCAN+rVV10": 0.17, "optB88-vdW": 0.12, "RPBE": 0.14}], "agreement": {"margin": 0.05, "all methods but RPBE": {"on_each_member's_sign": {"agree": 1, "disagree": 1}, "on_each_pair's_order": {"agree": 1, "disagree": 0}}, "all methods": {"on_each_member's_sign": {"agree": 1, "disagree": 1}, "on_each_pair's_order": {"agree": 1, "disagree": 0}}, "r²SCAN+rVV10 against rev-vdW-DF2": {"on_each_member's_sign": {"agree": 1, "disagree": 1}, "on_each_pair's_order": {"agree": 1, "disagree": 0}, "mean_difference": -0.065, "mean_absolute_difference_as_percent_of_the_mean_size": 77.3, "mean_absolute_difference_in_changes_between_members_as_percent_of_their_mean_size": 212.5}, "optB88-vdW against rev-vdW-DF2": {"on_each_member's_sign": {"agree": 1, "disagree": 0, "too_close_to_tell": 1}, "on_each_pair's_order": {"agree": 1, "disagree": 0}, "mean_difference": -0.04, "mean_absolute_difference_as_percent_of_the_mean_size": 36.4, "mean_absolute_difference_in_changes_between_members_as_percent_of_their_mean_size": 25.0}, "RPBE against rev-vdW-DF2": {"on_each_member's_sign": {"agree": 2, "disagree": 0}, "on_each_pair's_order": {"agree": 1, "disagree": 0}, "mean_difference": 0.0, "mean_absolute_difference_as_percent_of_the_mean_size": 9.1, "mean_absolute_difference_in_changes_between_members_as_percent_of_their_mean_size": 25.0}}}, {"quantity": "the barrier, as the rise from the reactants to the highest of them, the top and the products, in eV", "methods_and_checks": ["Plane-wave PAW DFT. rev-vdW-DF2 made the structures and vibrations, from starts that learned potentials proposed, and r²SCAN+rVV10, optB88-vdW and RPBE are single points on those structures. optB88-vdW is close kin to rev-vdW-DF2, so their agreement shows little, and RPBE has no dispersion, so it binds large fragments too weakly. A star marks what is adsorbed. Each fragment is alone in its cell on a clean face, where a film that grows is crowded and rough. Energies are electronic, with no zero-point energy unless they say so. Against 15 barriers of small molecules on Ru, Rh, Ir and NiAl, derived from measurements (three are those of functionals that match molecular beams, one of them RPBE), the mean absolute error was 0.41 eV (46% of the mean size) in rev-vdW-DF2, 0.50 (55%) in r²SCAN+rVV10, 0.35 (39%) in optB88-vdW and 0.16 (18%) in RPBE. On average rev-vdW-DF2 put the 7 from the gas 0.56 eV (77%) too low, the 5 splittings on the surface 0.29 eV (31%) too low and the 3 recombinations 0.28 eV (22%) too high. In rev-vdW-DF2, 29 differences between them of over 0.2 eV (0.87 on average) were 58% off, and 86% had the right sign. So rev-vdW-DF2 missed our pass mark (0.2 eV and 25%, with differences under 50% off and 85% right in sign). RPBE met it. Trends between faces are barely tested. No measured case had a halogen, a precursor or a large ligand, or was on Mo or a silicide. In all 26 whole reactions that were checked against tabulated enthalpies (of metal halides, carbonyls and RuO₄), all four methods put the way from the gaseous precursor to the film too far uphill, by a mean 1.6 to 1.9 eV a molecule (47% to 57% of the mean size). Their spread doesn't show this error, and how it's shared among the steps is unknown."], "members": [{"member": "Al₃Ti(110)", "note": "Ti(CH3)Cl2* has a moment in r²SCAN+rVV10 that differs from rev-vdW-DF2's by over 2 μB, so that energy may include the slab's own magnetism.", "rev-vdW-DF2": 0.59, "r²SCAN+rVV10": 0.71, "optB88-vdW": 0.57, "RPBE": 0.82}, {"member": "γ-TiAl(110)", "note": "Ti(CH3)Cl2* has a moment, but r²SCAN+rVV10 would make the whole slab a magnet. So that method ran without spin, and its energy includes rev-vdW-DF2's change with spin, of -0.01 eV. Ti(CH3)Cl2* has a moment in RPBE that differs from rev-vdW-DF2's by over 2 μB, so that energy may include the slab's own magnetism. The minimum just before the top, with the reactants side by side, lies 0.14 eV below them apart, so the barrier from there is that much higher.", "rev-vdW-DF2": 0.54, "r²SCAN+rVV10": 0.61, "optB88-vdW": 0.52, "RPBE": 0.71}], "agreement": {"margin": 0.05, "all methods but RPBE": {"on_each_member's_sign": {"agree": 2, "disagree": 0}, "on_each_pair's_order": {"agree": 0, "disagree": 0, "too_close_to_tell": 1}}, "all methods": {"on_each_member's_sign": {"agree": 2, "disagree": 0}, "on_each_pair's_order": {"agree": 0, "disagree": 0, "too_close_to_tell": 1}}, "r²SCAN+rVV10 against rev-vdW-DF2": {"on_each_member's_sign": {"agree": 2, "disagree": 0}, "on_each_pair's_order": {"agree": 0, "disagree": 0, "too_close_to_tell": 1}, "mean_difference": 0.095, "mean_absolute_difference_as_percent_of_the_mean_size": 16.8, "mean_absolute_difference_in_changes_between_members_as_percent_of_their_mean_size": null}, "optB88-vdW against rev-vdW-DF2": {"on_each_member's_sign": {"agree": 2, "disagree": 0}, "on_each_pair's_order": {"agree": 0, "disagree": 0, "too_close_to_tell": 1}, "mean_difference": -0.02, "mean_absolute_difference_as_percent_of_the_mean_size": 3.5, "mean_absolute_difference_in_changes_between_members_as_percent_of_their_mean_size": null}, "RPBE against rev-vdW-DF2": {"on_each_member's_sign": {"agree": 2, "disagree": 0}, "on_each_pair's_order": {"agree": 0, "disagree": 0, "too_close_to_tell": 1}, "mean_difference": 0.2, "mean_absolute_difference_as_percent_of_the_mean_size": 35.4, "mean_absolute_difference_in_changes_between_members_as_percent_of_their_mean_size": null}}}]}